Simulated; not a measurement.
{"formula": "MgNi3C", "space_group": "Pm-3m", "property": "surface energy and work function", "of": {"face": "(1 1 1)", "terminations": ["C, with MgNi3 at 1.09 Å beneath it as cut", "MgNi3, with C at 1.09 Å beneath it as cut"]}, "method": {"name": "r²SCAN on a slab", "program": "dft", "known_error": "In our r²SCAN tests on four faces of Fe and Ni, work functions were 0.25 to 1.0 eV too low, and Fe's mean surface energy matched measurement; other magnets' are untested."}, "notes": ["The slab was started in the crystal's magnetic order, and no other was tried at the face.", "The surface stress is rough: in our test on one face of a metal, it went from 0.8 to 1.9 N/m with the mesh and the thickness.", "The cut breaks 24.2 Mg–Ni (2.68 Å), 24.2 Ni–Ni (2.68 Å) and 12.1 Ni–C (1.89 Å) bonds per nm², for the two new faces together.", "The slab's two sides differ, so its energy and stress are their means, and any pair of numbers is in the order of the terminations.", "The slab is bare and stoichiometric. A learned potential (PET-OMat) chose its cut and starting positions, from which r²SCAN relaxed it, with its middle held. A reconstruction may have been missed, and no other thickness was tried."], "caution": "The crystal's structure or ground state is in some doubt; see the notes after the results.", "values": {"mean_surface_energy_J_per_m2": 1.83, "work_function_eV": [4.63, 4.62], "mean_tensile_surface_stress_averaged_over_directions_N_per_m": 1.5, "outer_atoms_move_out_from_slab_middle_A": [{"C": -0.54}, {"Mg": 0.19, "Ni": -0.18}]}, "structure": {"cell": {"a": 3.784}, "sites": [["Mg", "1a", 0, 0, 0], ["Ni", "3c", 0, 0.5, 0.5], ["C", "1b", 0.5, 0.5, 0.5]], "relaxed_in": "r²SCAN", "starting_structure": "a calculated one from the Materials Project", "slab": {"atoms": 50, "thickness_A": 10.9, "surface_cell": {"a": 5.35, "b": 9.27, "gamma": 90.0}}}, "ground_state": {"method": "r²SCAN", "program": "dft", "energy_above_hull_meV_per_atom": 53, "magnetic_order": "ferromagnetic", "kind_of_order_is_decided_in_this_method": false}, "notes_on_the_results": {"notes": ["Relaxing doubles the face's cell.", "Another cut of this face gives 1.94 J/m².", "The remaining notes are on the crystal's structure and ground state.", "The magnetic order is undecided, since the lowest states are too close to rank with confidence. DFT often gives a metal weak moments that the real one lacks, so this one's may not be real."]}, "run_times": {"this_property": ["The learned potential PET-OMat, first guess at the structure, which DFT may not use (5 atoms): 8 s on 4 vCPUs (AMD EPYC).", "The learned potential PET-OMat, screening and relaxations of candidate slabs, 3 runs (at most 96 atoms): from 32 s (1 face) to 2.9 min (7 faces) on 16 vCPUs, summing to 4.3 min.", "r²SCAN relaxation in a fixed cell (15 atoms, 100 k-points, spin-polarised, cell with vacuum, 5 steps): 43 s on 4 vCPUs (AMD EPYC 9R45).", "r²SCAN relaxation in a fixed cell, 4 runs (spin-polarised, cell with vacuum): from 47 s (20 atoms, 70 k-points, 6 steps) to 3.5 min (50 atoms, 28 k-points, 8 steps) on 16 vCPUs (AMD EPYC), summing to 8.6 min.", "r²SCAN single point, 5 runs (spin-polarised): from 18 s (5 atoms, 4,050 k-points) to 5.0 min (10 atoms, 1,980 k-points) on 4 vCPUs, summing to 9.3 min.", "r²SCAN single point, 3 runs (spin-polarised, cell with vacuum): from 66 s (20 atoms, 165 k-points) to 3.9 min (50 atoms, 66 k-points) on 16 vCPUs (AMD EPYC), summing to 6.8 min.", "r²SCAN single point (50 atoms, 66 k-points, spin-polarised, cell with vacuum): 10 s on one H100 GPU.", "Together these used 6.0 vCPU-hours and 10 s of an H100.", "These runs were for 5 cuts of its faces together."]}}